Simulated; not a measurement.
{"formula": "RbClO4", "space_group": "Pnma", "property": "Seebeck coefficient against doping and temperature", "of": {"carriers": "holes"}, "method": {"name": "Boltzmann equation at a constant relaxation time, on r²SCAN's bands with spin–orbit coupling", "program": "The DFT code and BoltzTraP2 26.3.1", "known_error": "In our only tests with gaps over 1 eV in r²SCAN, on three oxides and TiCoSb, whose gaps reach 2.2 eV, it fell short of all 14 measured coefficients, typically by a third. Our checks add no k-points between the lines that a note describes, so a value can occasionally be off by several times what they show, above all where many bands cross near an edge, as in a supercell."}, "notes": ["Each mass is that of one parabolic band with as many holes and the same conductivity or Seebeck coefficient.", "The values without an axis are for grains of all orientations side by side.", "While one sign of carrier conducts, the coefficient depends on how the relaxation time changes with energy, and not on its length. The second set of values has scattering in proportion to the density of states, which in doped crystals missed measurements by more, nearly always falling short, and sometimes had the wrong sign.", "Doping only moves the Fermi level in the static crystal's bands, which is crude at 10²¹ per cm³. Phonon drag and polarons are left out, and whether the crystal can be so doped or so heated isn't calculated.", "The remaining notes are on the crystal's structure and ground state.", "The gap in r²SCAN is typically 20 to 30% too narrow, by our tests."], "caution": "Some of these results are doubtful; see the notes after them.", "values": {"net_doping_per_cm3": [1e+18, 1e+19, 1e+20, 1e+21], "seebeck_coefficient_microvolt_per_K": {"300 K": [838, 640, 442, 247], "600 K": [909, 711, 513, 315], "900 K": [935, 736, 538, 339]}, "seebeck_coefficient_with_scattering_by_density_of_states_microvolt_per_K": {"300 K": [790, 592, 394, 201], "600 K": [891, 693, 495, 299], "900 K": [933, 734, 536, 338]}, "seebeck_coefficient_by_axis_microvolt_per_K": {"a": {"300 K": [863, 664, 466, 268], "600 K": [917, 718, 520, 322], "900 K": [942, 743, 545, 346]}, "b": {"300 K": [834, 635, 437, 242], "600 K": [913, 715, 516, 319], "900 K": [938, 740, 541, 343]}, "c": {"300 K": [833, 635, 437, 242], "600 K": [900, 701, 503, 305], "900 K": [925, 726, 528, 329]}}, "conductivity_over_relaxation_time_1e18_per_ohm_m_s": {"300 K": [0.0012, 0.012, 0.12, 1.1], "600 K": [0.00067, 0.0067, 0.067, 0.65], "900 K": [0.0005, 0.005, 0.05, 0.49]}, "conductivity_over_relaxation_time_by_axis_1e18_per_ohm_m_s": {"a": {"300 K": [0.00062, 0.0062, 0.062, 0.6], "600 K": [0.00039, 0.0039, 0.039, 0.38], "900 K": [0.0003, 0.003, 0.03, 0.3]}, "b": {"300 K": [0.0017, 0.017, 0.17, 1.6], "600 K": [0.00096, 0.0096, 0.096, 0.93], "900 K": [0.00073, 0.0073, 0.073, 0.71]}, "c": {"300 K": [0.0012, 0.012, 0.12, 1.1], "600 K": [0.00066, 0.0066, 0.066, 0.64], "900 K": [0.00047, 0.0047, 0.047, 0.46]}}, "fermi_level_below_the_valence_band_top_eV": {"300 K": [-0.2, -0.14, -0.09, -0.02], "600 K": [-0.46, -0.34, -0.23, -0.1], "900 K": [-0.73, -0.56, -0.38, -0.2]}, "conductivity_mass_in_electron_masses": {"300 K": [24, 24, 24, 26], "600 K": [42, 42, 42, 43], "900 K": [56, 56, 56, 58]}, "seebeck_mass_in_electron_masses": {"300 K": [14, 14, 14, 14], "600 K": [13, 13, 12, 12], "900 K": [10, 10, 10, 10]}, "highest_power_factor_over_relaxation_time_1e10_W_per_m_K2_s": {"300 K": 6.7, "600 K": 6.5, "900 K": 5.6}, "doping_at_that_power_factor_per_cm3": {"300 K": 1e+21, "600 K": 1e+21, "900 K": 1e+21}, "seebeck_coefficient_at_that_power_factor_microvolt_per_K": {"300 K": 247, "600 K": 315, "900 K": 339}, "gap_of_these_bands_eV": 6.65}, "structure": {"cell": {"a": 9.263, "b": 5.772, "c": 7.482}, "sites": [["Rb", "4c", 0.182, 0.25, 0.1608], ["Cl", "4c", 0.0685, 0.25, 0.6901], ["O", "4c", 0.1859, 0.25, 0.5623], ["O", "4c", 0.4312, 0.25, 0.9005], ["O", "8d", 0.0799, 0.0455, 0.8028]], "relaxed_in": "r²SCAN", "starting_structure": "a measured one from the Crystallography Open Database"}, "ground_state": {"method": "r²SCAN", "program": "dft", "energy_above_hull_meV_per_atom": 19, "magnetic_order": "none"}, "notes_on_the_results": {"notes": ["The holes are so heavy that they may hop rather than move in bands, which the calculation assumes.", "The bands have a gap of 6.65 eV, against a gap of 6.65 eV without spin–orbit coupling.", "Within 0.3 eV of their top, the valence bands have maxima at the zone-boundary point k = (0.5, 0, 0.5) (one valley, shared by 2 bands), at the zone-boundary point k = (0.5, 0, 0) (one valley, shared by 2 bands, 0.05 eV lower), at the zone-boundary point k = (0.5, 0.5, 0.5) (one valley, 0.06 eV lower), at Γ (one valley, 0.08 eV lower) and further off at other points. Here k is in the reciprocal axes of the conventional cell. Valleys with a barrier of under 15 meV between them count as one. Where two bands cross, the interpolation can make the crossing look like a valley.", "The sums count the calculated bands' states within 1.2 eV of the band edges, with BoltzTraP2's limit on the Fermi function's argument (fd._FD_XMAX) set to 60. For the second set, our script finds the mean squared velocity at each energy in bins of 0.005 meV, on up to eight randomly shifted k-meshes.", "BoltzTraP2 interpolated the bands from 226 k-points that symmetry leaves distinct, and misses further points near the edges by about 1 meV. The crystal's lattice planes lie up to 9.3 Å apart, so each k-point near a band edge was put on a line of 12 across the zone, at right angles to those planes. As a check, the sums were repeated with lines of half as many, and with a Fourier series that is smoother from one line to the next, each time with other random shifts. That changes the given tables of Seebeck coefficients and conductivities by 5% or less, with a coefficient's size taken as at least 86 μV/K and at most 500.", "The highest power factor is sought among the dopings of 10¹⁷ to 10²¹ per cm³ that give the coefficient the carriers' own sign, and leave the Fermi level within 0.5 eV of the gap. At 300, 600 and 900 K it is still rising at one of those limits."]}, "run_times": {"this_property": ["r²SCAN+SOC single point with band energies, 3 runs (24 atoms, 24 k-points): from 23 s (bands at 26 k-points) to 41 s (bands at 57 k-points) on 16 vCPUs, summing to 1.7 min.", "r²SCAN+SOC single point with band energies (24 atoms, 24 k-points, bands at 156 k-points): 1.7 min on 16 vCPUs (Intel Xeon).", "BoltzTraP2, band interpolation and Boltzmann transport, 3 runs (24 atoms, 14 bands): from 16 s (155 irreducible k-points) to 19 s (226 irreducible k-points) on 4 vCPUs (Intel Xeon), summing to 51 s.", "BoltzTraP2, band interpolation and search for valleys (24 atoms, 14 bands, 76 irreducible k-points): 2 s on 4 vCPUs (Intel Xeon).", "Together these used 58 vCPU-minutes."]}}